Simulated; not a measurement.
{"formula": "Co2MnS4", "space_group": "Fd-3m", "property": "band gap and magnetic moments under pressure", "method": {"name": "r²SCAN, from cells of slightly less and more volume with the shape and atoms relaxed, at 0 K", "program": "dft", "known_error": "In our tests of r²SCAN on nine mostly stiff crystals without moments, the gap's dE/d ln V was on average 1.0 eV from the measured one and its dE/dP 7 meV per GPa, though a soft crystal's error per GPa can be many times that, and those tests say nothing of a magnet's slopes."}, "notes": ["The remaining notes are on the crystal's structure and ground state.", "r²SCAN can choose the wrong magnetic order, or give one to a crystal that really has none."], "caution": "Some of these results are doubtful; see the notes after them.", "values": {"gap_slope_with_pressure_meV_per_GPa": null, "gap_slope_with_log_volume_eV": null, "least_direct_gap_slope_with_log_volume_eV": 1.1, "log_moment_slope_with_log_volume": 0.35, "hydrostatic_bulk_modulus_GPa": 104}, "structure": {"origin_choice": 2, "cell": {"a": 9.64}, "sites": [["Co", "16c", 0, 0, 0], ["Mn", "8b", 0.375, 0.375, 0.375], ["S", "32e", 0.2347, 0.2347, 0.2347]], "relaxed_in": "r²SCAN", "starting_structure": "a guess, made by putting other elements into another crystal's structure, and relaxing or resizing it with learned potentials"}, "ground_state": {"method": "r²SCAN", "program": "dft", "energy_above_hull_meV_per_atom": 11, "band_gap_eV": 1.0, "magnetic_order": "antiferromagnetic"}, "notes_on_the_results": {"notes": ["With 2% less and more volume (steps of 0.02 in ln V), and the shape and atoms relaxed, in the same magnetic order, the pressure changes by +2.16 and −2.00 GPa, which is a bulk modulus of 104 GPa.", "The r²SCAN gap changes by −27 meV when squeezed and by +12 meV when stretched. Those make no single slope, as the top of the valence bands moves to another k-point when stretched. The squeezed side alone gives a dE/d ln V of 1.34 eV and the stretched side 0.61, and neither counts as a result.", "The least direct gap changes by −25 meV when squeezed and by +19 meV when stretched, so its dE/d ln V is 1.10 eV and its dE/dP is −10.6 meV per GPa.", "The integral of the spin density's size, which is 0.68 μB per atom, changes by −0.75% when squeezed and by +0.67% when stretched, so d ln m/d ln V is 0.35.", "The remaining notes are on the crystal's structure and ground state.", "Without a U, the gap in r²SCAN of a compound with moments on an open d shell can be several times too narrow."]}, "run_times": {"this_property": ["r²SCAN relaxation in a fixed cell, 3 runs (14 atoms, 6×6×6 k-mesh, spin-polarised): from 15 s (1 step) to 24 s (3 steps) on 16 vCPUs (AMD EPYC), summing to 62 s.", "r²SCAN single point with band energies, 3 runs (14 atoms, 6×6×6 k-mesh, bands at 24 k-points, spin-polarised): 12 to 16 s each on 16 vCPUs (AMD EPYC), summing to 42 s.", "Together these used 28 vCPU-minutes."]}}